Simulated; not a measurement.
{"step": "Al(hfac)Cl2* → AlCl2* + hfac*", "abbreviations": {"hfac": "hexafluoroacetylacetonate, C5HO2F6"}, "face": "θ-CuAl₂(001)", "about": "Part of a network of reactions for the thermal atomic layer deposition of CuAl2 on itself. The slab was cut from the crystal at rev-vdW-DF2's lattice (a = 6.044, c = 4.870 Å), and is 7.1 Å thick, with its lowest 55% of atoms held and Al outermost. In rev-vdW-DF2 it had the lowest surface energy of 29 endings of 9 low-index faces that aren't polar, each in its smallest cell, at chemical potentials midway between those of the film's equilibria with its two neighbouring solids. In rev-vdW-DF2's tests of this slab with Cl, CO and an adatom, a finer k-mesh than the energies' moved an energy of adsorption by up to 0.07 eV (5.8%), a wider cell (where the site was the same) by 0.02 eV (1.8%), and more held layers by 0.10 eV (8.0%), where the percentages are of those energies' mean size. The film is taken to be this form of the crystal, though it may grow in another, or be amorphous.", "method": "Plane-wave PAW DFT in our DFT code. rev-vdW-DF2 made the structures and vibrations, from starts that learned potentials proposed, and r²SCAN+rVV10, optB88-vdW and RPBE are single points on those structures. optB88-vdW is close kin to rev-vdW-DF2, so their agreement shows little, and RPBE has no dispersion, so it binds large fragments too weakly. A star marks what is adsorbed. Each fragment is alone in its cell on a clean face, where a film that grows is crowded and rough. Energies are electronic, with no zero-point energy unless they say so. The slab is Al80Cu30, with its lowest 60 atoms held, in a cell of 1.83 nm² by 25 Å, with a dipole correction. Its k-mesh is 2×2 shifted for structures and 3×3 for energies, which are extrapolated from a Gaussian smearing of 0.2 eV. Each energy had a search for lower electronic states. rev-vdW-DF2's also tested for a magnet, and the other methods have spin only where it found one. Wavenumbers are with the slab held still, so by the reduced mass the stretch of a bond to one of its atoms is too low, by up to about half where that atom is much the lighter. Reactants and products are each at their lowest found, and apart, from runs that aren't among those timed here. Free molecules and solids were relaxed in rev-vdW-DF2 too, in cells and meshes of their own, and each method has one cutoff for them and the slab. Atoms count as bonded within 1.22 times the sum of their covalent radii plus 0.1 Å, and hollows of different stacking aren't told apart.", "search": "The learned potential PET-MAD began 32 scans, and refined the lowest, which it also tried at 24 other places. Another learned potential climbed from 32 copies of the lowest tops. DFT tried 3 of the lowest paths, and a lower one may exist. Moves between sites and conformers are taken to be faster than the step. One calculator jumped between all these structures, which is the likely cause of any warning on its trajectory's energy.", "known_errors": ["Against 15 barriers of small molecules on Ru, Rh, Ir and NiAl, derived from measurements (three are those of functionals that match molecular beams, one of them RPBE), the mean absolute error was 0.41 eV (46% of the mean size) in rev-vdW-DF2, 0.50 (55%) in r²SCAN+rVV10, 0.35 (39%) in optB88-vdW and 0.16 (18%) in RPBE. On average rev-vdW-DF2 put the 7 from the gas 0.56 eV (77%) too low, the 5 splittings on the surface 0.29 eV (31%) too low and the 3 recombinations 0.28 eV (22%) too high. In rev-vdW-DF2, 29 differences between them of over 0.2 eV (0.87 on average) were 58% off, and 86% had the right sign. So rev-vdW-DF2 missed our pass mark (0.2 eV and 25%, with differences under 50% off and 85% right in sign). RPBE met it. Trends between faces are barely tested. No measured case had a halogen, a precursor or a large ligand, or was on Mo or a silicide.", "In all 26 whole reactions that were checked against tabulated enthalpies (of metal halides, carbonyls and RuO₄), all four methods put the way from the gaseous precursor to the film too far uphill, by a mean 1.6 to 1.9 eV a molecule (47% to 57% of the mean size). Their spread doesn't show this error, and how it's shared among the steps is unknown.", "A random 162 steps were searched again on PET-MAD alone, about three times as hard and from another seed. In rev-vdW-DF2 its top was over 0.1 eV lower (about 14% of a typical barrier) in 24, and that much higher in 11. Only 10 of the lower ones were converged saddles that lead to the products, and those were at most 0.5 eV lower.", "As a test of the program alone, VASP made r²SCAN+rVV10 single points on the same structures for 1099 steps of smaller fragments without spin. Its barriers differed from our DFT code's by a mean 0.004 eV (0.6% of their mean size), and by at most 0.03."], "outcome": "The top is a saddle that was converged on DFT's forces, with a negative curvature along its mode. DFT relaxations from its two sides gave the structures before and after it. Those could stop at 0.05 eV/Å, so either may be a shelf and no true minimum. It's the highest point of a path of several stages, not all of which DFT followed.", "top_above_the_reactants_eV": {"rev-vdW-DF2": 0.96, "r²SCAN+rVV10": 0.96, "optB88-vdW": 0.95, "RPBE": 0.69, "range": "0.27 eV, 30% of their mean size (0.01 eV without RPBE)"}, "top_above_the_free_molecule_eV": {"rev-vdW-DF2": -1.66, "r²SCAN+rVV10": -1.76, "optB88-vdW": -1.92, "RPBE": -0.08, "range": "1.84 eV, 136% of their mean size (0.26 eV without RPBE)", "signs": "agree"}, "reaction_energy_eV": {"rev-vdW-DF2": -0.08, "r²SCAN+rVV10": 0.07, "optB88-vdW": -0.19, "RPBE": -0.18, "range": "0.26 eV, 200% of their mean size (0.26 eV without RPBE)", "signs": "differ"}, "rates": {"about": "By transition-state theory, at kT/h over the highest in free energy of the top and the two sides, with no tunnelling, diffusion or count of equivalent paths. Where two fragments meet, a constant is per site, and is to be multiplied by both coverages. The adsorbate's atoms vibrate harmonically on a rigid slab, with imaginary modes and those under 50 cm⁻¹ raised to that, which understates the entropy of what is loosely bound.", "°C": [200, 300, 400], "forward": {"rev-vdW-DF2_zero_point_change_to_the_top_eV": -0.04, "rev-vdW-DF2_prefactor_over_the_top_at_300_°C_per_s": "2.6e+13", "log10_rate_constant_per_s": {"rev-vdW-DF2": [3.6, 5.4, 6.6], "r²SCAN+rVV10": [3.6, 5.4, 6.6], "optB88-vdW": [3.7, 5.5, 6.7], "RPBE": [6.4, 7.7, 8.6], "range": [2.8, 2.3, 2.0], "range_without_RPBE": [0.1, 0.1, 0.1]}}, "backward": {"rev-vdW-DF2_zero_point_change_to_the_top_eV": 0.02, "rev-vdW-DF2_prefactor_over_the_top_at_300_°C_per_s": "3.2e+13", "log10_rate_constant_per_s": {"rev-vdW-DF2": [2.2, 4.2, 5.6], "r²SCAN+rVV10": [3.8, 5.6, 6.8], "optB88-vdW": [1.1, 3.3, 4.9], "RPBE": [4.0, 5.7, 6.9], "range": [2.9, 2.4, 2.0], "range_without_RPBE": [2.7, 2.3, 1.9]}}, "from_the_gas": {"about": "Of an ideal gas that is trapped at every collision, and then either leaves or takes this step, on 15 sites a nm².", "collisions_per_site_and_s_at_10_Pa": [4600.0, 4200.0, 3900.0], "log10_chance_per_collision": {"rev-vdW-DF2": [0.0, 0.0, 0.0], "r²SCAN+rVV10": [0.0, 0.0, 0.0], "optB88-vdW": [0.0, 0.0, 0.0], "RPBE": [-4.6, -4.7, -4.7], "range": [4.6, 4.7, 4.7], "range_without_RPBE": [0.0, 0.0, 0.0]}}}, "in_rev-vdW-DF2": {"apart": {"Al(hfac)Cl2*": "Cl to 1 Al; O to 1 Al (×2); C to 1 Al", "AlCl2*": "Al to 2 Al; Cl to 1 Al", "hfac*": "O to 2 Al (×2); C to 1 Al (×2); C to 2 Al"}, "along_the_path": {"before": {"eV_against_the_top_on_the_structures_mesh": -0.63, "parting_Al1–O9_Å": 1.88, "bonded": "Al to 2 Al; Cl to 1 Al; O to 1 Al (×2); C to 1 Al; F to 1 Al"}, "top": {"eV_against_the_top_on_the_structures_mesh": 0.0, "parting_Al1–O9_Å": 3.38, "bonded": "Al to 1 Al; Cl to 1 Al; O to 1 Al (×2); C to 1 Al; F to 1 Al"}, "after": {"eV_against_the_top_on_the_structures_mesh": -0.29, "parting_Al1–O9_Å": 4.63, "bonded": "Al to 2 Al; Cl to 1 Al; O to 1 Al (×2); C to 1 Al; F to 1 Al"}}, "at_the_top": {"bonds_to_the_slab_Å": {"Al1–Al(s)": [2.49], "Cl3–Al(s)": [2.47], "O4–Al(s)": [1.75], "C5–Al(s)": [2.09], "O9–Al(s)": [1.78], "F15–Al(s)": [2.17]}, "own_bonds_Å": {"Al1–Cl2": 2.11, "Al1–Cl3": 2.27, "O4–C5": 1.41, "C5–C6": 1.49, "C6–C8": 1.35, "C8–O9": 1.34, "C8–C10": 1.51, "C10–F11": 1.35, "C10–F12": 1.38, "C10–F13": 1.35, "C5–C14": 1.52, "C14–F15": 1.44, "C14–F16": 1.35, "C14–F17": 1.34}, "bader_charge_e": -3.19, "bader_charges_e": {"Al1": 1.02, "Cl2": -0.8, "Cl3": -0.87, "O4": -1.34, "C5": 0.04, "C6": -0.05, "C8": 0.62, "O9": -1.36, "C10": 1.7, "F11": -0.63, "F12": -0.64, "F13": -0.62, "C14": 1.63, "F15": -0.7, "F16": -0.64, "F17": -0.62}, "work_function_eV": {"clean": 4.06, "with_it": 4.78}, "largest_move_of_a_slab_atom_Å": 0.58, "wavenumbers_cm-1": "36i 27 42 47 48 51 56 68 78 86 93 108 135 150 166 187 190 225 258 285 296 321 337 359 364 470 476 488 501 522 535 597 610 666 674 725 771 816 886 893 983 1007 1064 1113 1121 1138 1187 1254 1341 1630 3099", "structure_Å": "Al1 0.00 0.00 2.46; Cl2 -0.87 0.57 4.31; Cl3 2.25 0.16 2.63; O4 2.84 -3.64 1.62; C5 2.58 -4.97 2.02; C6 1.38 -5.15 2.88; H7 1.39 -5.98 3.59; C8 0.27 -4.38 2.84; O9 0.04 -3.35 2.02; C10 -0.90 -4.64 3.76; F11 -0.70 -5.67 4.61; F12 -2.03 -4.95 3.03; F13 -1.21 -3.55 4.50; C14 3.77 -5.45 2.82; F15 5.00 -5.25 2.11; F16 3.74 -6.77 3.10; F17 3.98 -4.79 3.97; Al(s) -0.59 -0.41 0.08; Al(s) 2.73 0.16 0.21; Al(s) 3.18 -2.84 0.11; Al(s) 2.18 -6.05 0.27; Al(s) -0.04 -3.32 0.24; Al(s) 5.55 -5.27 0.01"}}, "notes": ["Whatever has over nine atoms other than H is in a wider cell than the rest. Each energy is taken against its own cell's clean slab.", "No barrier was sought between the gas and its adsorbed state."], "notes_on_the_results": {"doubts": ["hfac* moves an atom of the slab by 0.89 Å, so it doesn't simply lie on the face as that was cut."]}, "run_times": ["a search for a fragment's poses with the learned potential PET-MAD (127 atoms): 1,731 s on 16 vCPUs (AMD EPYC).", "a search for a step's saddles with the learned potential PET-MAD (127 atoms): 2,873 s on 16 vCPUs (AMD EPYC).", "rev-vdW-DF2 search for a saddle and its ends in our DFT code, with the learned potential PET-MAD choosing the steps, 2 runs (127 atoms): 823 to 1,410 s each on 16 vCPUs (AMD EPYC, Intel Xeon).", "rev-vdW-DF2 relaxation of a slab in our DFT code (110 atoms): 31 s on 16 vCPUs (AMD EPYC).", "rev-vdW-DF2 single point on a slab in our DFT code, with a search for lower electronic states, 3 runs (110 to 127 atoms): 31 to 241 s each on 16 vCPUs (AMD EPYC).", "r²SCAN+rVV10 single point on a slab in our DFT code, with a search for lower electronic states, 2 runs (110 to 127 atoms): 165 to 313 s each on 16 vCPUs (AMD EPYC).", "optB88-vdW single point on a slab in our DFT code, with a search for lower electronic states, 2 runs (110 to 127 atoms): 66 to 118 s each on 16 vCPUs (AMD EPYC).", "RPBE single point on a slab in our DFT code, with a search for lower electronic states, 2 runs (110 to 127 atoms): 41 to 108 s each on 16 vCPUs (AMD EPYC).", "searches for saddles and their ends with a learned potential, and not DFT (127 atoms): 40 s on one shared H100.", "rev-vdW-DF2 force constants of an adsorbate by finite differences in our DFT code, 3 runs (127 atoms): 1,187 to 1,577 s each on 16 vCPUs (AMD EPYC)."]}